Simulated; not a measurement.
{"formula": "Tb3FeGaS7", "space_group": "P6_3", "property": "electronic permittivity and Born charges", "method": {"name": "HSE06 perturbation theory, with the ions held, on the structure from r²SCAN, in its magnetic order and averaged over that order's domains", "program": "our DFT code", "known_error": "In our tests of HSE06 on 15 magnetic insulators, beside four in which it gave no value or didn't finish, the electronic permittivity was typically 6% from the measured one, and no crystal's mean error was much over 10%, except in two compounds of Eu, whose values were 20 and 51% too high, but no tested crystal had 4f in the core."}, "notes": ["The indices and the reflectance, at normal incidence, hold well below the gap and above the vibrations, and the polarisability is by Clausius and Mossotti's relation. A single permittivity is a mean over directions, and the single index and the reflectance follow from the mean electronic permittivity. The principal indices are listed lowest first, and the birefringence is their spread.", "Tensors have x along a and y in the plane of a and b, and a Born tensor is that of the atom at its site's listed position, with a row for each direction of the field. An element's sites are numbered in the structure's order.", "The structure's stability wasn't tested in HSE06.", "The remaining notes are on the crystal's structure and ground state.", "Tb is calculated as trivalent, with its 4f electrons held in the core, so their moment and levels are left out. Its PAW file is pslibrary's, regenerated with an added f projector that was set by agreement with VASP.", "r²SCAN can choose the wrong magnetic order, or give one to a crystal that really has none."], "caution": "Some of these results are doubtful; see the notes after them.", "structure": {"cell": {"a": 9.642, "c": 6.147}, "sites": [["Tb", "6c", 0.1547, 0.3772, 0], ["Fe", "2a", 0, 0, 0.3263], ["Ga", "2b", "1/3", "2/3", 0.4248], ["S", "2b", "1/3", "2/3", 0.7899], ["S", "6c", 0.0891, 0.5685, 0.2682], ["S", "6c", 0.1022, 0.2375, 0.5858]], "relaxed_in": "r²SCAN", "starting_structure": "a measured one from the Crystallography Open Database"}, "values": {"electronic_permittivity": 6.53, "refractive_index": 2.55, "principal_refractive_indices": [2.54, 2.54, 2.584], "birefringence": 0.044, "reflectance_below_the_gap": 0.191, "electronic_polarisability_Å3_per_formula_unit": 38.3, "electronic_permittivity_tensor": [[6.45, 0, 0], [0, 6.45, 0], [0, 0, 6.68]], "born_charges_e": [{"site": "Tb", "mean": 4.07, "tensor": [[3.49, -0.15, 0.19], [-0.05, 4.98, 0.57], [0.14, -0.04, 3.74]]}, {"site": "Fe", "mean": 1.95, "tensor": [[1.61, -0.02, 0], [0.02, 1.61, 0], [0, 0, 2.62]]}, {"site": "Ga", "mean": 2.65, "tensor": [[2.45, 0.06, 0], [-0.06, 2.45, 0], [0, 0, 3.06]]}, {"site": "S1", "mean": -2.39, "tensor": [[-2.22, -0.02, 0], [0.02, -2.22, 0], [0, 0, -2.73]]}, {"site": "S2", "mean": -2.33, "tensor": [[-2.55, 0.2, 0.21], [0.23, -2.39, -0.1], [0.39, -0.09, -2.04]]}, {"site": "S3", "mean": -2.48, "tensor": [[-2.55, -0.02, 0.12], [-0.13, -2.21, -0.42], [0.08, -0.25, -2.68]]}]}, "ground_state": {"method": "r²SCAN", "program": "our DFT code", "energy_above_hull_meV_per_atom": 12, "magnetic_order_without_4f_moments": "antiferromagnetic", "kind_of_order_is_decided_in_this_method": false}, "notes_on_the_results": {"notes": ["Where the gap without exact exchange is narrow or closed, as it is here, HSE06's electronic permittivity can be far off.", "The remaining notes are on the crystal's structure and ground state.", "The magnetic order is undecided, since the states that were compared may fill their orbitals differently.", "A distortion to a lower symmetry strains the crystal by up to 0.5% and shifts atoms by up to 0.04 Å, which is averaged out in the structure that is given.", "Without a U, the gap in r²SCAN of a compound with moments on an open d shell can be several times too narrow."]}, "run_times": {"this_property": ["Our DFT code, HSE06 single point (24 atoms, 24 k-points, spin-polarised): 55 min on 16 vCPUs (Intel Xeon).", "Our DFT code, HSE06 DFPT permittivity and Born charges with their ground state (24 atoms, 24 k-points, spin-polarised): 4.5 h on 32 vCPUs (Intel Xeon).", "Together these used 158 vCPU-hours."]}}